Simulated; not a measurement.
{"series": "Interstitials in monolayer ZrSe₂", "what_changes": "what is put in", "about": "These values are gathered from the members' own records, and the series may have further members that aren't given here. A pair of members is compared in the methods that have both. The methods disagree on it if two put it in opposite orders, each by more than any stated margin, and it's otherwise too close to tell if one is within that margin. Signs are counted likewise. A percentage is null where the mean size is within the margin. Agreement between methods doesn't show that they're right.", "quantities": [{"quantity": "the neutral defect's formation energy, with every element from its own phase, in eV", "methods_and_checks": ["Plane-wave DFT, of single defects or pairs in free-standing monolayers, in cells of 72 to 252 sites at Γ, with no spin–orbit coupling. Each charge's lowest shape and spin was searched for, and charged cells are corrected to a lone defect. HSE06, r²SCAN+rVV10 and rev-vdW-DF2 are relaxed on their own lattices. The screened hybrid, whose exact exchange follows the sheet's screening, is a single point on HSE06's structure. X_Y is X on a site of Y, v a vacancy, ad an adatom and i an interstitial. The levels missed their lab check, by about 15% of the gap against 12 that were measured on substrates, and ordered those no better than chance. HSE06's type of doping was right in 24 of 26 cases. No formation energy was checked against a measurement."], "members": [{"member": "H_i", "note": "A carrier spreads over the cell, so this value depends on the cell's size. In r²SCAN+rVV10 it moves by +0.29 eV from Γ to the zone's boundary. At the charge 0 the same atoms were 0.6 eV lower as another defect, in HSE06, which isn't counted.", "HSE06": 1.57, "r²SCAN+rVV10": 1.37, "rev-vdW-DF2": 0.97}, {"member": "B_i", "note": "The defect overlaps its images, so this value depends on the cell's size. In r²SCAN+rVV10 it moves by +0.17 eV from Γ to the zone's boundary. In r²SCAN+rVV10 and rev-vdW-DF2 a carrier spreads over the cell, unlike in HSE06.", "HSE06": 2.55, "r²SCAN+rVV10": 2.49, "rev-vdW-DF2": 2.0}, {"member": "C_i", "HSE06": 3.47, "r²SCAN+rVV10": 3.48, "rev-vdW-DF2": 3.17}, {"member": "O_i", "note": "At the charge 0 the same atoms were 0.7 eV lower as another defect, in HSE06, which isn't counted.", "HSE06": -1.11, "r²SCAN+rVV10": -1.37, "rev-vdW-DF2": -1.55}, {"member": "Ti_i", "note": "A carrier spreads over the cell, so this value depends on the cell's size. In r²SCAN+rVV10 it moves by +0.36 eV from Γ to the zone's boundary. At the charge 0, r²SCAN+rVV10 has another shape or spin than HSE06, and rev-vdW-DF2 starts from that. At the charge 0 the same atoms were 0.6 eV lower as another defect, in HSE06, which isn't counted.", "HSE06": 1.04, "r²SCAN+rVV10": 1.01, "rev-vdW-DF2": 0.6}, {"member": "Fe_i", "note": "Its reservoir is a metal that HSE06 suits poorly. A carrier spreads over the cell, so this value depends on the cell's size. In r²SCAN+rVV10 it moves by +0.09 eV from Γ to the zone's boundary. At the charge 0 the same atoms were 0.1 eV lower as another defect, in r²SCAN+rVV10, which isn't counted.", "HSE06": 0.78, "r²SCAN+rVV10": 1.16, "rev-vdW-DF2": 1.15}, {"member": "Co_i", "note": "Its reservoir is a metal that HSE06 suits poorly.", "HSE06": 0.68, "r²SCAN+rVV10": 0.97, "rev-vdW-DF2": 0.88}, {"member": "Zr_i", "note": "A carrier spreads over the cell, so this value depends on the cell's size. In r²SCAN+rVV10 it moves by +0.37 eV from Γ to the zone's boundary. At the charge 0, r²SCAN+rVV10 has another shape or spin than HSE06, and rev-vdW-DF2 starts from that. At the charge 0 the same atoms were 0.3 eV lower as another defect, in HSE06, which isn't counted.", "HSE06": 1.04, "r²SCAN+rVV10": 0.94, "rev-vdW-DF2": 0.55}], "agreement": {"margin": 0.1, "all methods": {"on_each_member's_sign": {"agree": 8, "disagree": 0}, "on_each_pair's_order": {"agree": 20, "disagree": 5, "too_close_to_tell": 3}}, "r²SCAN+rVV10 against HSE06": {"on_each_member's_sign": {"agree": 8, "disagree": 0}, "on_each_pair's_order": {"agree": 22, "disagree": 2, "too_close_to_tell": 4}, "mean_difference": 0.00375, "mean_absolute_difference_as_percent_of_the_mean_size": 10.9, "mean_absolute_difference_in_changes_between_members_as_percent_of_their_mean_size": 16.7}, "rev-vdW-DF2 against HSE06": {"on_each_member's_sign": {"agree": 8, "disagree": 0}, "on_each_pair's_order": {"agree": 20, "disagree": 5, "too_close_to_tell": 3}, "mean_difference": -0.281, "mean_absolute_difference_as_percent_of_the_mean_size": 27.7, "mean_absolute_difference_in_changes_between_members_as_percent_of_their_mean_size": 25.4}}}, {"quantity": "the (+1/0) level, in eV above the middle of each method's own gap"}, {"quantity": "the (0/-1) level, in eV above the middle of each method's own gap"}]}